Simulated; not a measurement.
{"formula": "Cs2KCa2Br7", "space_group": "I4/mmm", "property": "orbital make-up of the electronic states", "method": {"name": "r²SCAN+rVV10, with Löwdin's projections of the states", "program": "our DFT code", "known_error": "In our tests on 61 crystals, our DFT code and VASP agreed within 0.05 eV on a centre and 1 point on a share nine times in ten, but another choice of orbitals often changes a share by 10 to 60% of itself, and typically moves a centre by 0.1 eV, or by 0.3 for an early metal's d and 0.7 for a metal's p."}, "notes": ["Our DFT code projects the states on free atoms' orbitals, made orthogonal by Löwdin's method, and our own script averages over energy, so counts and shares are approximate.", "A shell's centre is the mean energy of the middle 80% of its filled states, over all its element's atoms, and its marks are the means around their 10% and 90% points. Its count includes its share of the bonds, so a formally empty shell has one too.", "Energies are from the valence-band top, and states are counted down to −17 eV. A shell may have gaps between its marks, so its centre is a mean and needn't be a level. Weight in a distant band can pull a mark far out, and the centre too.", "The shares of the highest filled and the lowest empty state are means over any states that are degenerate with them. Those within 0.3 eV can differ, since a flatter band nearby can outweigh that state.", "The empty d shell of Ca is projected on for the shares, and not for the counts.", "The empty d shell of Cs isn't projected on, so the other atoms' shares take in part of that weight.", "The d shell of Ca is wide enough to take in part of the neighbours' states, so its weight in the filled states can be too high.", "These states are calculated without spin–orbit coupling, which would split Br 4p and Cs 5p.", "The remaining notes are on the crystal's structure and ground state.", "The gap of a halide in r²SCAN+rVV10 is typically 25 to 35% too narrow, by our tests."], "caution": "Some of these results are doubtful; see the notes after them.", "values": {"filled_shells": {"Cs 5p": {"electrons_per_atom": 6.0, "centre_eV": -6.61, "lower_mark_eV": -6.7, "upper_mark_eV": -6.6}, "K 3p": {"electrons_per_atom": 6.0, "centre_eV": -12.55, "lower_mark_eV": -12.6, "upper_mark_eV": -12.5}, "Br 4p": {"electrons_per_atom": 5.8, "centre_eV": -1.03, "lower_mark_eV": -2.0, "upper_mark_eV": -0.3}}, "shares_within_0.3_eV_of_the_valence_band_top_percent": {"Br 4p": 99, "Ca 3d": 1, "the rest": 1}, "shares_within_0.3_eV_of_the_conduction_band_bottom_percent": {"Br 4p": 2, "Ca 3d": 1, "the rest": 98}, "shares_of_the_highest_filled_state_percent": {"Br 4p": 100}, "shares_of_the_lowest_empty_state_percent": {"the rest": 100}}, "structure": {"cell": {"a": 5.615, "c": 28.879}, "sites": [["Cs", "4e", 0, 0, 0.1805], ["K", "2a", 0, 0, 0], ["Ca", "4e", 0, 0, 0.4016], ["Br", "2b", 0, 0, 0.5], ["Br", "4e", 0, 0, 0.3035], ["Br", "8g", 0, 0.5, 0.0924]], "relaxed_in": "r²SCAN+rVV10", "starting_structure": "a calculated one from the Alexandria database"}, "ground_state": {"method": "r²SCAN+rVV10", "program": "our DFT code", "energy_above_hull_meV_per_atom": 43, "magnetic_order": "none"}, "notes_on_the_results": {"notes": ["The highest energy at which Cs 5p holds most of the states is −6.57 eV, and the next band begins 3.60 eV above that. The highest energy at which K 3p holds most of the states is −12.52 eV, and the next band begins 5.80 eV above that.", "The rest of the states lies in shells that aren't named, such as most elements' outer s, or in no orbital, as between the atoms. At the conduction-band bottom it is so large that the named shells are a poor description. Most metals' empty p shells aren't projected on, so their neighbours' counts and shares take in part of that weight."]}, "run_times": {"this_property": ["Our DFT code, r²SCAN+rVV10 single point with density of states, 2 runs (12 atoms, 5×5×5 k-mesh, 10×10×10 k-mesh for the density of states): 38 to 47 s each on 16 vCPUs (Intel Xeon).", "Of these, the runs added for the analysis of the shells (methods run: r²SCAN+rVV10) used 10 vCPU-minutes.", "Of these, the runs added for the analysis of the band edges (methods run: r²SCAN+rVV10) used 13 vCPU-minutes.", "A calculation may also rest on runs that weren't added for it."]}}